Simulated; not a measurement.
{"formula": "Ca2LaAg3", "space_group": "P4/mmm", "property": "relaxed structure and formation energy", "method": {"name": "r²SCAN", "program": "dft", "known_error": "On alloys and other crystals with few anions or none in our tests, it missed measured formation enthalpies by 0.05 eV per atom and volumes by 1.5% on average. Its competing phases and elements may have used any of our builds. Put on one zero, their energies agreed within 0.13 meV per atom in nine of ten, but about one magnetic run in fifty ended in another state."}, "notes": ["A learned potential took the relaxation's first steps, and DFT finished it. No distortion of lower symmetry was looked for, except any that an order of spins or orbitals brings, so the crystal may be unstable against one.", "The hull is built from a list of measured and predicted phases of these elements, in the same method. Most of those were relaxed by a learned potential and then loosely by DFT, which in a few left the potential's cell as it was.", "In our tests the cohesive energies of 22 transition metals missed by 0.4 eV per atom on average, and a compound carries its elements' errors in proportion.", "The states at the Fermi level are averaged over about 0.1 eV.", "A label such as Ag1 counts that element's sites, in the structure's order.", "The formation energy is relative to fcc Ca, double hcp La and fcc Ag.", "Our list of phases has no other structure of this formula, so none was compared."], "values": {"formation_energy_eV_per_atom": -0.275, "energy_above_hull_meV_per_atom": 28, "cohesive_energy_eV_per_atom": 3.06, "band_gap_eV": 0.0, "states_at_fermi_level_per_eV_per_atom": 0.83, "unenhanced_sommerfeld_coefficient_mJ_per_K2_per_mol_of_atoms": 1.95, "density_g_per_cm3": 5.79, "volume_Å3_per_atom": 25.95, "magnetic_order": "none", "dimensions_of_bonding": 3, "is_polar": false, "nearest_neighbours_Å": {"Ca–Ag": 3.21, "La–Ag": 3.27}, "neighbours": {"Ca": "8 Ag at 3.21 Å, 5 Ca (1 at 3.67 and 4 at 3.72 Å) and 1 La at 3.79 Å", "La": "8 Ag at 3.27 Å, 4 La at 3.72 Å and 2 Ca at 3.79 Å", "Ag1": "8 Ca at 3.21 Å and 6 Ag (2 at 3.68 and 4 at 3.72 Å)", "Ag2": "4 Ca at 3.21 Å, 4 La at 3.27 Å and 5 Ag (1 at 3.68 and 4 at 3.72 Å)"}, "lowest_mixture_of_other_formulas": [{"formula": "CaLaAg2", "space_group": "Fm-3m", "share_of_atoms": 0.667, "formation_energy_eV_per_atom": -0.302, "structure_is_from": "the Materials Project"}, {"formula": "CaAg", "space_group": "Cmcm", "share_of_atoms": 0.333, "formation_energy_eV_per_atom": -0.306, "structure_is_from": "the Materials Project"}], "energy_above_that_mixture_meV_per_atom": 28}, "structure": {"cell": {"a": 3.72, "c": 11.255}, "sites": [["Ca", "2g", 0, 0, 0.3371], ["La", "1a", 0, 0, 0], ["Ag", "1d", 0.5, 0.5, 0.5], ["Ag", "2h", 0.5, 0.5, 0.1733]], "relaxed_in": "r²SCAN", "before_relaxation": {"source": "a calculated one from the Alexandria database", "space_group": "P4/mmm", "cell": {"a": 3.736, "c": 11.357}, "sites": [["Ca", "2g", 0, 0, 0.3361], ["La", "1a", 0, 0, 0], ["Ag", "1d", 0.5, 0.5, 0.5], ["Ag", "2h", 0.5, 0.5, 0.1727]]}}, "notes_on_the_results": {"notes": ["No lower state came from starting with parallel or opposed spins."]}, "run_times": {"relaxation_and_ground_state": ["The learned potential PET-MAD, first guess at the structure, which DFT may not use (6 atoms): 18 s on 4 vCPUs (AMD EPYC).", "r²SCAN single point, 16 runs: from 7 s (6 atoms, 196 k-points, light settings) to 41 s (12 atoms, 100 k-points, spin-polarised, light settings) on 4 vCPUs (AMD EPYC), summing to 5.1 min.", "r²SCAN relaxation (6 atoms, 256 k-points, 4 steps): 14 s on 4 vCPUs (AMD EPYC).", "r²SCAN relaxation (6 atoms, 588 k-points, 5 steps): 10 s on 16 vCPUs (AMD EPYC).", "r²SCAN single point with band energies (6 atoms, 288 k-points, bands at 149 k-points): 16 s on 4 vCPUs (AMD EPYC).", "Together these used 26 vCPU-minutes."]}}